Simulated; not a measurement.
{"formula": "C8H12ClN3O3S", "space_group": "P2_1", "property": "electric field gradients and quadrupole couplings", "method": {"name": "r²SCAN+rVV10", "program": "dft", "known_error": "In our tests on 74 crystals, 83 quadrupole couplings of various elements lay typically 10% from the measured ones, and within 25% four times in five, though small ones can be far off."}, "notes": ["The gradients are for atoms at rest. Vzz is the tensor's principal value of largest size. A coupling is the size of eQVzz/h, for the isotope's tabulated quadrupole moment Q (Stone, IAEA, INDC(NDS)-0833, 2021). A site's number counts its element's sites in the structure's order.", "Our tests had no ²H, and no ¹⁴N in a molecule. Where water or a CH₃, NH₃ or NH₄ group turns, a measured coupling is an average, and can be far smaller.", "The remaining notes are on the crystal's structure and ground state.", "In a crystal of molecules, the gap in r²SCAN+rVV10 was typically 35 to 45% narrower than by G₀W₀ in our tests."], "caution": "Some of these results are doubtful; see the notes after them.", "structure": {"cell": {"a": 5.541, "b": 11.852, "c": 8.276, "beta": 104.9}, "sites": [["C", "2a", 0.0057, 0, 0.1706], ["C", "2a", 0.0379, 0.7652, 0.1457], ["C", "2a", 0.0866, 0.5149, 0.4758], ["C", "2a", 0.1119, 0.314, 0.7681], ["C", "2a", 0.1787, 0.8365, 0.0675], ["C", "2a", 0.2659, 0.4827, 0.6425], ["C", "2a", 0.386, 0.3695, 0.441], ["C", "2a", 0.4766, 0.25, 0.4316], ["H", "2a", 0.0486, 0.6747, 0.134], ["H", "2a", 0.0931, 0.0447, 0.5114], ["H", "2a", 0.1717, 0.5793, 0.4137], ["H", "2a", 0.231, 0.265, 0.71], ["H", "2a", 0.2427, 0.0016, 0.0139], ["H", "2a", 0.2692, 0.1839, 0.2254], ["H", "2a", 0.3581, 0.5565, 0.7103], ["H", "2a", 0.322, 0.7489, 0.5119], ["H", "2a", 0.3693, 0.7152, 0.9816], ["H", "2a", 0.387, 0.1921, 0.5021], ["H", "2a", 0.4234, 0.8538, 0.9243], ["H", "2a", 0.4771, 0.426, 0.37], ["O", "2a", 0.0012, 0.1027, 0.1896], ["O", "2a", 0.4439, 0.4072, 0.6126], ["O", "2a", 0.4356, 0.2176, 0.2623], ["N", "2a", 0.1264, 0.4278, 0.7531], ["N", "2a", 0.1441, 0.9497, 0.0761], ["N", "2a", 0.338, 0.7996, 0.9871], ["S", "2a", 0.0516, 0.3856, 0.3575], ["Cl", "2a", 0.4758, 0.0536, 0.8685]], "relaxed_in": "r²SCAN+rVV10", "starting_structure": "a measured one from the Crystallography Open Database"}, "values": {"sites": {"C1": {"Vzz_1e21_V_per_m2": 2.07, "asymmetry": 0.76}, "C2": {"Vzz_1e21_V_per_m2": -1.1, "asymmetry": 0.65}, "C3": {"Vzz_1e21_V_per_m2": 2.29, "asymmetry": 0.53}, "C4": {"Vzz_1e21_V_per_m2": -3.88, "asymmetry": 0.73}, "C5": {"Vzz_1e21_V_per_m2": 3.04, "asymmetry": 0.99}, "C6": {"Vzz_1e21_V_per_m2": -4.13, "asymmetry": 0.71}, "C7": {"Vzz_1e21_V_per_m2": 4.18, "asymmetry": 0.74}, "C8": {"Vzz_1e21_V_per_m2": 3.25, "asymmetry": 0.44}, "H1": {"Vzz_1e21_V_per_m2": 2.9, "asymmetry": 0.09, "isotope": "2H", "quadrupole_coupling_size_MHz": 0.2, "highest_NQR_line_MHz": 0.155}, "H2": {"Vzz_1e21_V_per_m2": 2.82, "asymmetry": 0.0, "isotope": "2H", "quadrupole_coupling_size_MHz": 0.195, "highest_NQR_line_MHz": 0.146}, "H3": {"Vzz_1e21_V_per_m2": 2.72, "asymmetry": 0.02, "isotope": "2H", "quadrupole_coupling_size_MHz": 0.188, "highest_NQR_line_MHz": 0.142}, "H4": {"Vzz_1e21_V_per_m2": 2.81, "asymmetry": 0.06, "isotope": "2H", "quadrupole_coupling_size_MHz": 0.195, "highest_NQR_line_MHz": 0.149}, "H5": {"Vzz_1e21_V_per_m2": 2.45, "asymmetry": 0.22, "isotope": "2H", "quadrupole_coupling_size_MHz": 0.169, "highest_NQR_line_MHz": 0.136}, "H6": {"Vzz_1e21_V_per_m2": 3.42, "asymmetry": 0.16, "isotope": "2H", "quadrupole_coupling_size_MHz": 0.236, "highest_NQR_line_MHz": 0.186}, "H7": {"Vzz_1e21_V_per_m2": 2.43, "asymmetry": 0.05, "isotope": "2H", "quadrupole_coupling_size_MHz": 0.168, "highest_NQR_line_MHz": 0.128}, "H8": {"Vzz_1e21_V_per_m2": 2.65, "asymmetry": 0.05, "isotope": "2H", "quadrupole_coupling_size_MHz": 0.183, "highest_NQR_line_MHz": 0.14}, "H9": {"Vzz_1e21_V_per_m2": 3.23, "asymmetry": 0.17, "isotope": "2H", "quadrupole_coupling_size_MHz": 0.223, "highest_NQR_line_MHz": 0.177}, "H10": {"Vzz_1e21_V_per_m2": 2.62, "asymmetry": 0.07, "isotope": "2H", "quadrupole_coupling_size_MHz": 0.181, "highest_NQR_line_MHz": 0.139}, "H11": {"Vzz_1e21_V_per_m2": 3.32, "asymmetry": 0.14, "isotope": "2H", "quadrupole_coupling_size_MHz": 0.23, "highest_NQR_line_MHz": 0.18}, "H12": {"Vzz_1e21_V_per_m2": 2.46, "asymmetry": 0.05, "isotope": "2H", "quadrupole_coupling_size_MHz": 0.17, "highest_NQR_line_MHz": 0.129}, "O1": {"Vzz_1e21_V_per_m2": -13.3, "asymmetry": 0.61, "isotope": "17O", "quadrupole_coupling_size_MHz": 8.23, "highest_NQR_line_MHz": 2.32}, "O2": {"Vzz_1e21_V_per_m2": 18.5, "asymmetry": 0.96, "isotope": "17O", "quadrupole_coupling_size_MHz": 11.4, "highest_NQR_line_MHz": 3.05}, "O3": {"Vzz_1e21_V_per_m2": 16.5, "asymmetry": 0.94, "isotope": "17O", "quadrupole_coupling_size_MHz": 10.2, "highest_NQR_line_MHz": 2.72}, "N1": {"Vzz_1e21_V_per_m2": -6.64, "asymmetry": 0.07, "isotope": "14N", "quadrupole_coupling_size_MHz": 3.28, "highest_NQR_line_MHz": 2.52}, "N2": {"Vzz_1e21_V_per_m2": -6.07, "asymmetry": 0.59, "isotope": "14N", "quadrupole_coupling_size_MHz": 3.0, "highest_NQR_line_MHz": 2.69}, "N3": {"Vzz_1e21_V_per_m2": -5.8, "asymmetry": 0.47, "isotope": "14N", "quadrupole_coupling_size_MHz": 2.87, "highest_NQR_line_MHz": 2.49}, "S": {"Vzz_1e21_V_per_m2": -26.2, "asymmetry": 0.54, "isotope": "33S", "quadrupole_coupling_size_MHz": 44.0, "highest_NQR_line_MHz": 23.0}, "Cl": {"Vzz_1e21_V_per_m2": 1.82, "asymmetry": 0.82, "Vzz_axis": "towards a neighbouring H", "isotope": "35Cl", "quadrupole_coupling_size_MHz": 3.59, "highest_NQR_line_MHz": 1.99}}}, "ground_state": {"method": "r²SCAN+rVV10", "program": "dft", "energy_above_hull_meV_per_atom": 204, "magnetic_order": "none"}, "notes_on_the_results": {"notes": ["By Löwdin's projections, Cl's p orbital along the axis of Vzz holds 1.88 electrons, and the two across it 1.92 each on average. These counts move charge from anions to cations, so they compare only between sites with like neighbours, and to about 0.03 electron. In our tests an imbalance of under 0.2 electron followed the gradient poorly.", "Where the asymmetry is near 1, Vzz's sign and axis say little."]}, "run_times": {"this_property": ["r²SCAN+rVV10 single point with electric field gradients (56 atoms, 80 k-points): 38 s on 16 vCPUs (Intel Xeon).", "r²SCAN+rVV10 single point (56 atoms, 80 k-points): 60 s on 16 vCPUs (Intel Xeon).", "Together these used 26 vCPU-minutes."]}}